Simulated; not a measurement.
{"title": "HCl breaking the Si–O back bond of (*O)₂SiCl₂, with H₂O as the proton's relay, on α-cristobalite SiO₂(101) with 4.9 Cl per nm² (after 1 HCl)", "sort": "cleavage of a back bond", "process": "chemical etching, by neutral molecules or atoms in a vacuum, with no ions, light or solvent", "equation": "(*O)₂SiCl₂ + HCl(g) + H₂O(g) → (*O)SiCl₃ + *OH + H₂O(g)", "notation": "A star marks an atom that is bound to the rest of the solid, a dot a dangling bond, and (g) one molecule or atom in the gas.", "surface": "α-cristobalite SiO₂(101) with 4.9 Cl per nm². The surface had already been through (*O)₃SiCl + HCl(g) → (*O)₂SiCl₂ + *OH. Each earlier step gave the lowest such product that a search found, whatever its barrier.", "molecules": ["HCl, hydrogen chloride", "H₂O, water"], "series": [{"series": "A molecule breaks one of a surface atom's bonds (the etchant: HCl; the surface: α-cristobalite SiO₂(101) with 4.9 Cl per nm²; the site: 1; the bond: to *O (a back bond); the atom's end groups: Cl₂; the atom's bonds to the solid: 2; the earlier steps: 1 × HCl)", "what_changes": "the proton's relay", "here": "H₂O"}, {"series": "A molecule breaks one of a surface atom's bonds (the etchant: HCl; the proton's relay: H₂O; the atom's end groups: Cl₂; the atom's bonds to the solid: 2; the earlier steps: 1 × HCl; the kind of bond: one to the solid)", "what_changes": "the surface and its site", "here": "α-cristobalite SiO₂(101) with 4.9 Cl per nm²; site 1; (*O)₂SiCl₂; bond to *O (a back bond)"}, {"series": "A molecule breaks one of a surface atom's bonds (the etchant: HCl; the proton's relay: H₂O; the surface: α-cristobalite SiO₂(101) with 4.9 Cl per nm²; the site: 1; the atom's end groups at first: Cl; the kind of bond: one to the solid; the earlier steps' gas: HCl)", "what_changes": "the number of earlier steps on that atom", "here": "1, (*O)₂SiCl₂, bond to *O (a back bond)"}, {"series": "A molecule breaks one of a surface atom's bonds (the etchant: HX; the proton's relay: H₂O; the surface: α-cristobalite SiO₂(101) with 4.9 X per nm²; the site: 1; the bond: to *O (a back bond); the atom's end groups: X₂; the atom's bonds to the solid: 2; the earlier steps: 1 × HX)", "what_changes": "the halogen X", "here": "Cl"}], "method": {"slab": "The slab was cut from the bulk crystal, with two sheets of tetrahedra. Its lowest layers are held at the bulk's places, and their cut bonds are capped with H. Its top was annealed with the learned potential PET-MAD-S 1.6, and r²SCAN+rVV10 then chose among several forms. For this record DFT relaxed all but the 40 held atoms of the slab's 106 (Si₃₂H₉O₅₆Cl₉), in a periodic cell of 12.86 by 12.86 Å at 99° (1.63 nm²) that is 25 Å high. The cell's sides and the held atoms' places were set beforehand, with our DFT code, another plane-wave PAW code.", "dft": "Plane-wave PAW DFT in VASP 6.6.1, with a cutoff of 500 eV, the Γ point alone, Gaussian smearing of 0.01 eV and a dipole correction. Each gas is one molecule in a box, at the same cutoff. The PAW datasets are VASP's Cl_h, H_GW, O_GW_new and Si, whose projectors are applied in real space on slabs. Structures were converged on r²SCAN+rVV10's own forces, to 0.03 eV/Å unless a doubt says otherwise, by our optimiser, in which a learned potential only chooses the next point. Each energy is then a single point from a fresh start, with its total moment held at a whole number. Where a closed shell on a slab had orbitals that polarise easily, or a narrow gap, a start with opposed moments was tried too, and a triplet if that won, if the gap was narrow or, in r²SCAN+rVV10, if one atom had filled and empty levels close together. A molecule with a small gap was tried at other total moments. Other methods began from r²SCAN+rVV10's moments, and on a slab kept an open shell's total. The lowest state is given, and that search can miss a lower one. The values in HSE06-D3(BJ), rev-vdW-DF2 and RPBE are such single points on r²SCAN+rVV10's structures, and not those methods' own minima or saddles. RPBE has no dispersion term, so can put a state that dispersion binds, as it does a large adsorbed molecule, far too high. Short launches in RPBE start each run, seed its spins, and print the charges of r²SCAN+rVV10's orbitals, which they then hold still. Their energies and forces, of which VASP can warn, aren't used. HSE06's exact exchange is on VASP's coarser grid (PRECFOCK = Fast), which by an estimate puts about 1% of such cases off by 0.02 to 0.05 eV, or over 10% of a small value.", "search": "Paths were searched with the potential PET-MAD (PET-MAD-S 1.6, learned from r²SCAN without spin), with D3(BJ) added. From 2 choices of reacting atoms it relaxed 169 poses with the bonds half made, tried to climb from 21 of them to saddles, and drove the bonds from 16 other starts, and found 28 paths, repeats included. 9 of the lowest paths were then tried in DFT. The record gives one that runs downhill from the gas if there is one, and otherwise the lowest, preferring those without side reactions. Each saddle has a negative curvature in DFT, and was followed down on both sides. A lower path, or another reaction altogether, may exist. Any barrier between the gas and the path's start wasn't searched for in DFT. Beside those counts, a second search from 32 new starts, with another learned potential, offered DFT two further paths. The lowest product was also sought by a second search, from new starts. Adsorbed forms were then sought again, by 236 relaxations on PET-MAD, this time also keeping those in which a proton passes to a base. DFT relaxed none of the new forms.", "clusters": "A value “on a cluster” is the slab's in HSE06-D3(BJ), plus the named method's less HSE06-D3(BJ)'s on H7Cl3O3Si2, which is cut from each structure around the reacting atoms, with H on its 4 cut bonds. A gas is its own cluster. Those runs are PySCF's, all-electron and scalar-relativistic (X2C), with density fitting and no counterpoise correction. The functionals are in x2c-TZVPPall with added diffuse functions, and the VV10 and rVV10 terms are evaluated on densities that were converged without them. CCSD(T) is on restricted Hartree–Fock orbitals in x2c-TZVPPall, with a frozen core, and without the empty natural orbitals that MP2 and HSE06 hardly fill. MP2 adds those orbitals and the step to x2c-QZVPPall with diffuse functions, without extrapolating. Whatever the cluster leaves out, such as most of a molecule's binding by dispersion, stays the hybrid's. As a test of the cut, the change from r²SCAN+rVV10 to HSE06-D3(BJ) in the barrier differs by 0.02 eV between cluster and slab, or 2% of that value. In six steps of deposition, ωB97M-V's values on a cluster lay a mean 0.07 eV (6%) from its values on the whole slab in our DFT code, mostly binding more, and 0.19 eV (25%) for one adsorption.", "zero_point_terms": "They are harmonic, from the vibrations of 11 atoms at and around the reacting bonds, with all the others held. DFT's are from central differences of 0.03 Å, which soften the turning of an X–H, so that a free H₂'s or HF's reads up to about 200i cm⁻¹. "}, "known_errors": ["Where 17 saddles from the same search were set against experiments, mostly for small molecules on silicon and metals, r²SCAN+rVV10's energy from the gas was off by 0.38 eV on average (70% of their mean size), and too low in 16. Against seven measured activation energies of eliminations from silanes, halodisilanes and germanes in the gas, r²SCAN+rVV10 with zero-point terms was off by 0.18 eV on average (8%), and missed our mark on the changes between like reactions (0.28 eV off, or about 100% of their mean size). On those molecules ωB97M-V (7%) and CCSD(T) (5%) met our marks. The highest step of one atom's removal didn't predict the measured activation energies of eight whole etches of Si and SiO₂, and missed our mark. Three of those, all by halogens or their atoms, had a stage for which no path to a stable product was found, and the other five were off by 0.8 eV on average (about 80%). These checks, and any counts of repeated searches, are from calculations in our DFT code, another code. The quickest 26 of 28 steps that were searched afresh in both codes had the same sort of outcome, though in one a search found only a part of the path. Their r²SCAN+rVV10 barriers and other energies differed by a mean 0.018 eV (under 2%), and by at most 0.05 eV but for two reaction energies (0.13 and 0.28 eV), whose searches probably found different products. The other 2 weren't compared.", "In a random 44 steps with a whole barrier, a harder search from another seed moved that by a mean 0.04 eV (3%), and lowered no highest saddle by over 0.05 eV, but in two it found only a barrier 0.3 or 0.5 eV (5 or 48%) higher. Of eight with a partial or stray path, it lowered one by 1.05 eV (75% of those barriers' mean). Of 11 with no barrier, it gave a saddle in one. ", "Energies are electronic ones, extrapolated to no smearing, with no zero-point, thermal or entropy terms and no spin–orbit coupling. They hold for this slab and coverage, and the slab's size wasn't varied for this case.", "A lower adsorbed form may still lie nearby. ", "A surface that earlier steps prepared may not be in its lowest form. "], "reacting_bonds": {"mechanism_searched": "The reacting Si atom gains Cl, and the O atom from which it parts gains H. The proton goes by way of H₂O, which takes it and gives up one of its own.", "site_and_mechanism": "by a relay", "bonds_to_form": ["Si81–Cl107", "O109–H108", "O85–H110"], "bonds_to_break": ["Cl107–H108", "O109–H110", "Si81–O85"]}, "outcome": "One saddle was found on the path.", "values": [{"quantity": "barrier", "definition": "The energy of the saddle less that of the adsorbed complex. The path itself starts 0.07 eV above the latter, and no barrier between those two was calculated.", "eV": {"r²SCAN+rVV10": 1.51, "CCSD(T) on a cluster": 1.84, "HSE06-D3(BJ)": 1.62, "rev-vdW-DF2": 1.46, "RPBE": 2.15, "ωB97M-V on a cluster": 1.7}, "agreement": "The slab's 3 methods with dispersion span 0.16 eV, or 11% of r²SCAN+rVV10's value.", "zero_point_term_to_add_eV": {"r²SCAN+rVV10": 0.06}}, {"quantity": "saddle's energy from the gas", "definition": "The energy of the saddle less that of the reactants apart. It's negative where the saddle lies below the gas's level.", "eV": {"r²SCAN+rVV10": 0.85, "CCSD(T) on a cluster": 1.33, "HSE06-D3(BJ)": 1.02, "rev-vdW-DF2": 0.87, "RPBE": 2.19, "ωB97M-V on a cluster": 1.16}, "agreement": "The slab's 3 methods with dispersion agree on the sign, and span 0.17 eV, or 20% of r²SCAN+rVV10's value. RPBE, without dispersion, has the same sign as r²SCAN+rVV10.", "zero_point_term_to_add_eV": {"r²SCAN+rVV10": 0.18}}, {"quantity": "reverse barrier", "definition": "The energy of the saddle less that of the path's end.", "eV": {"r²SCAN+rVV10": 0.64, "CCSD(T) on a cluster": 0.9, "HSE06-D3(BJ)": 0.74, "rev-vdW-DF2": 0.61, "RPBE": 0.93, "ωB97M-V on a cluster": 0.83}, "agreement": "The slab's 3 methods with dispersion span 0.13 eV, or 20% of r²SCAN+rVV10's value.", "zero_point_term_to_add_eV": {"r²SCAN+rVV10": -0.02}}, {"quantity": "largest rise", "definition": "Each method's own largest rise from one state to a later one, between the reactants and the products, among the states that it calculated. In r²SCAN+rVV10 it's from the adsorbed complex to the saddle.", "eV": {"r²SCAN+rVV10": 1.51, "CCSD(T) on a cluster": 1.84, "HSE06-D3(BJ)": 1.62, "rev-vdW-DF2": 1.46, "RPBE": 2.19, "ωB97M-V on a cluster": 1.7}, "agreement": "The slab's 3 methods with dispersion span 0.16 eV, or 11% of r²SCAN+rVV10's value.", "zero_point_term_to_add_eV": {"r²SCAN+rVV10": 0.06}}, {"quantity": "adsorption energy", "definition": "The energy of the adsorbed complex less that of the reactants apart. It's negative where the gas binds, before it reacts. Only places near the reacting sites were searched.", "eV": {"r²SCAN+rVV10": -0.66, "CCSD(T) on a cluster": -0.5, "HSE06-D3(BJ)": -0.61, "rev-vdW-DF2": -0.59, "RPBE": 0.04, "ωB97M-V on a cluster": -0.55}, "agreement": "The slab's 3 methods with dispersion agree on the sign, and span 0.07 eV, or 11% of r²SCAN+rVV10's value. RPBE, without dispersion, has the opposite sign to r²SCAN+rVV10.", "zero_point_term_to_add_eV": {"r²SCAN+rVV10": 0.12}}, {"quantity": "reaction energy", "definition": "The energy of the products apart less that of the reactants apart. It's negative where the step releases energy. The surface after was relaxed from this path's end, and may not be in its lowest form.", "eV": {"r²SCAN+rVV10": 0.81, "CCSD(T) on a cluster": 0.92, "HSE06-D3(BJ)": 0.8, "rev-vdW-DF2": 0.8, "RPBE": 1.32, "ωB97M-V on a cluster": 0.84}, "agreement": "The slab's 3 methods with dispersion agree on the sign, and span 0.01 eV, or 1% of r²SCAN+rVV10's value. RPBE, without dispersion, has the same sign as r²SCAN+rVV10.", "zero_point_term_to_add_eV": {"r²SCAN+rVV10": 0.12}}, {"quantity": "reaction energy to the lowest product found", "definition": "The same equation's energy, to the lowest product of a separate search over sites and conformers, which a learned potential proposed and DFT relaxed. No path to that product was calculated. This case's series take this value. Its route or site: by a relay. In it O78 is bonded to H110 and Si54; Si81 is bonded to O85, Cl101, Cl105 and Cl107; Cl107 is bonded to Si81; H110 is bonded to O78.", "eV": {"r²SCAN+rVV10": -0.02, "HSE06-D3(BJ)": -0.01, "rev-vdW-DF2": -0.03, "RPBE": 0.29}, "agreement": "The slab's 3 methods with dispersion agree on the sign, and span 0.02 eV."}, {"quantity": "reaction energy before anything leaves", "definition": "The energy of the path's end less that of the reactants apart.", "eV": {"r²SCAN+rVV10": 0.21, "CCSD(T) on a cluster": 0.43, "HSE06-D3(BJ)": 0.28, "rev-vdW-DF2": 0.26, "RPBE": 1.25, "ωB97M-V on a cluster": 0.33}, "agreement": "The slab's 3 methods with dispersion agree on the sign, and span 0.07 eV, or 33% of r²SCAN+rVV10's value. RPBE, without dispersion, has the same sign as r²SCAN+rVV10.", "zero_point_term_to_add_eV": {"r²SCAN+rVV10": 0.21}}, {"quantity": "desorption energy of what leaves", "definition": "The energy of the products apart less that of the path's end. It includes the surface's relaxation afterwards, and no barrier to it was searched for. In r²SCAN+rVV10 its surface after the step lies 0.83 eV above the lowest product found, so a better way to the gas may need up to that much less.", "eV": {"r²SCAN+rVV10": 0.6, "CCSD(T) on a cluster": 0.49, "HSE06-D3(BJ)": 0.52, "rev-vdW-DF2": 0.54, "RPBE": 0.07, "ωB97M-V on a cluster": 0.51}, "agreement": "The slab's 3 methods with dispersion agree on the sign, and span 0.08 eV, or 13% of r²SCAN+rVV10's value. RPBE, without dispersion, has the same sign as r²SCAN+rVV10.", "zero_point_term_to_add_eV": {"r²SCAN+rVV10": -0.08}}], "rate_constants": {"about": "log₁₀ of rates in s⁻¹ over one saddle at one site, by harmonic transition-state theory. Each takes its method's energies, and r²SCAN+rVV10's quantum vibrations of the atoms that the zero-point terms cover, with those under 50 cm⁻¹ raised to that. The spread is that of the methods with dispersion. It isn't the whole error, since tunnelling, other paths, anharmonic motion and the other atoms' entropy are left out. None is given where a barrier is too low for the theory, or from a molecule that the method binds by under 3kT. They haven't been checked against measurements, and aren't rates of growth or etching.", "tables": [{"of": "From the adsorbed complex over the saddle. The molecule can desorb instead, so this doesn't rank gases by how readily they react.", "rates": [{"celsius": 25, "log10_per_second": {"r²SCAN+rVV10": -16.2, "CCSD(T) on a cluster": -21.7, "HSE06-D3(BJ)": -18.0, "rev-vdW-DF2": -15.3, "RPBE": null, "ωB97M-V on a cluster": -19.4}, "spread_in_decades": 6.4}, {"celsius": 250, "log10_per_second": {"r²SCAN+rVV10": -5.2, "CCSD(T) on a cluster": -8.3, "HSE06-D3(BJ)": -6.3, "rev-vdW-DF2": -4.7, "RPBE": null, "ωB97M-V on a cluster": -7.1}, "spread_in_decades": 3.6}, {"celsius": 600, "log10_per_second": {"r²SCAN+rVV10": 0.5, "CCSD(T) on a cluster": -1.3, "HSE06-D3(BJ)": -0.1, "rev-vdW-DF2": 0.8, "RPBE": null, "ωB97M-V on a cluster": -0.6}, "spread_in_decades": 2.1}]}, {"of": "Backwards from the path's end over the saddle. The molecule can desorb instead, so this doesn't rank gases by how readily they react.", "rates": [{"celsius": 25, "log10_per_second": {"r²SCAN+rVV10": 1.0, "CCSD(T) on a cluster": -3.4, "HSE06-D3(BJ)": -0.6, "rev-vdW-DF2": 1.6, "RPBE": null, "ωB97M-V on a cluster": -2.1}, "spread_in_decades": 5.0}, {"celsius": 250, "log10_per_second": {"r²SCAN+rVV10": 5.2, "CCSD(T) on a cluster": 2.7, "HSE06-D3(BJ)": 4.3, "rev-vdW-DF2": 5.5, "RPBE": null, "ωB97M-V on a cluster": 3.4}, "spread_in_decades": 2.8}, {"celsius": 600, "log10_per_second": {"r²SCAN+rVV10": 7.4, "CCSD(T) on a cluster": 5.9, "HSE06-D3(BJ)": 6.8, "rev-vdW-DF2": 7.6, "RPBE": null, "ωB97M-V on a cluster": 6.3}, "spread_in_decades": 1.7}]}]}, "states": {"about": "All of these are r²SCAN+rVV10's, unless a key names another method. An atom's number is its place in the cell, and a bonded neighbour is any atom within about 1.3 times the sum of the covalent radii, which at a saddle can be a mere contact. Energies count from the surface before the step, with any arriving gas far away. An imaginary wavenumber is from DFT's curvature along a direction that the optimiser's model gave, so its size is roughly a lower limit. Stiff vibrations are the harmonic ones above 1300 cm⁻¹, of the atoms around the reacting bonds alone. A slab's gap and edges are those of the whole thin slab at its k-points, surface states and underside included, so they aren't the material's own. Where a molecule has no bound empty level, its LUMO is a state of its box. The dipole is the whole cell's, and is positive where its positive end is on top. Bader's charges are from VASP's smooth valence density, in basins that critic2 found, and in tests lay up to 0.23 e from those of our DFT code (about 6% of Si's, and 10% of H's). ", "in_order": [{"state": "the surface before the step", "is": "a minimum", "lengths_Å": {"Si81–O85": 1.61}, "bonded_neighbours_Å": {"Si81": "O78 1.61, O85 1.61, Cl105 2.02, Cl101 2.02", "O85": "Si61 1.60, Si81 1.61"}, "bader_charges_e": {"Si81": 3.11, "O85": -1.62}, "gap_eV": {"r²SCAN+rVV10": 6.44, "HSE06-D3(BJ)": 7.38}, "band_edges_from_the_vacuum_eV": {"r²SCAN+rVV10": {"highest_filled": -8.29, "lowest_empty": -1.85}, "HSE06-D3(BJ)": {"highest_filled": -8.96, "lowest_empty": -1.57}}, "dipole_e_Å": -0.71, "angles_deg": {"Si81–O85–Si61": 149}}, {"state": "the first arriving gas", "is": "a molecule of HCl", "lengths_Å": {"Cl107–H108": 1.28}, "stiff_vibrations_per_cm": [2979], "bonded_neighbours_Å": {"Cl107": "H108 1.28", "H108": "Cl107 1.28"}, "bader_charges_e": {"Cl107": -0.3, "H108": 0.3}, "homo_lumo_gap_eV": {"r²SCAN+rVV10": 7.79, "HSE06-D3(BJ)": 8.3}}, {"state": "the second arriving gas", "is": "a molecule of H₂O", "lengths_Å": {"O109–H110": 0.96}, "stiff_vibrations_per_cm": [1629, 3778, 3882], "bonded_neighbours_Å": {"O109": "H110 0.96, H111 0.96", "H110": "O109 0.96"}, "bader_charges_e": {"O109": -1.25, "H110": 0.62}, "homo_lumo_gap_eV": {"r²SCAN+rVV10": 7.19, "HSE06-D3(BJ)": 7.95}}, {"state": "the adsorbed complex", "is": "a minimum off the path, the lowest that was found with the gas whole, which may lie at another site", "energy_eV": -0.66, "lengths_Å": {"O109–H108": 1.75, "Cl107–H108": 1.31, "O109–H110": 0.97, "H110–Cl105": 2.57, "H111–Cl103": 2.77}, "stiff_vibrations_per_cm": [1620, 2464, 3704, 3801], "bonded_neighbours_Å": {"Cl103": "Si83 2.03", "Cl105": "Si81 2.03", "Cl107": "H108 1.31", "H108": "Cl107 1.31", "O109": "H111 0.97, H110 0.97", "H110": "O109 0.97", "H111": "O109 0.97"}, "bader_charges_e": {"Cl103": -0.75, "Cl105": -0.74, "Cl107": -0.43, "H108": 0.39, "O109": -1.28, "H110": 0.68, "H111": 0.62, "sum over the atoms from the gas": -0.01}, "gap_eV": {"r²SCAN+rVV10": 5.62, "HSE06-D3(BJ)": 6.61}, "dipole_e_Å": -0.9}, {"state": "the path's start", "is": "a minimum", "energy_eV": -0.6, "lengths_Å": {"Si81–Cl107": 4.41, "O109–H108": 1.76, "O85–H110": 2.23, "Cl107–H108": 1.31, "O109–H110": 0.97, "Si81–O85": 1.63}}, {"state": "the saddle", "is": "a saddle", "energy_eV": 0.85, "lengths_Å": {"Si81–Cl107": 2.29, "O109–H108": 1.07, "O85–H110": 1.65, "Cl107–H108": 1.73, "O109–H110": 1.02, "Si81–O85": 1.76}, "angles_deg": {"H108–Cl107–Si81": 104, "O85–Si81–Cl107": 86, "Cl107–H108–O109": 152, "H110–O109–H108": 94, "O109–H110–O85": 157, "Si81–O85–H110": 122}, "stiff_vibrations_per_cm": [1443, 1662, 2167, 2966, 3519], "bonded_neighbours_Å": {"Si81": "O78 1.69, O85 1.76, Cl101 2.06, Cl105 2.12, Cl107 2.29", "O85": "Si61 1.62, Si81 1.76", "Cl107": "Si81 2.29", "H108": "O109 1.07", "O109": "H111 0.98, H110 1.02, H108 1.07", "H110": "O109 1.02"}, "bader_charges_e": {"Si81": 3.02, "O85": -1.6, "Cl107": -0.66, "H108": 0.64, "O109": -1.32, "H110": 0.69}, "gap_eV": {"r²SCAN+rVV10": 5.46, "HSE06-D3(BJ)": 6.32}, "dipole_e_Å": -0.56}, {"state": "the path's end", "is": "a minimum", "energy_eV": 0.21, "lengths_Å": {"Si81–Cl107": 2.03, "O109–H108": 0.96, "O85–H110": 0.99, "Cl107–H108": 2.95, "O109–H110": 1.66, "Si81–O85": 3.0}, "stiff_vibrations_per_cm": [1595, 3203, 3729, 3829], "bonded_neighbours_Å": {"Si81": "O78 1.63, Cl105 2.02, Cl101 2.02, Cl107 2.03", "O85": "H110 0.99, Si61 1.61", "Cl107": "Si81 2.03", "H108": "O109 0.96", "O109": "H111 0.96, H108 0.96", "H110": "O85 0.99"}, "bader_charges_e": {"Si81": 3.0, "O85": -1.5, "Cl107": -0.73, "H108": 0.68, "O109": -1.32, "H110": 0.7}, "gap_eV": {"r²SCAN+rVV10": 6.15, "HSE06-D3(BJ)": 7.01}, "dipole_e_Å": -0.3}, {"state": "the surface after the step", "is": "a minimum", "lengths_Å": {"Si81–Cl107": 2.03, "O85–H110": 0.96, "Si81–O85": 3.03}, "stiff_vibrations_per_cm": [3816], "bonded_neighbours_Å": {"Si81": "O78 1.63, Cl105 2.01, Cl101 2.02, Cl107 2.03", "O85": "H110 0.96, Si61 1.62", "Cl107": "Si81 2.03", "H110": "O85 0.96"}, "bader_charges_e": {"Si81": 3.0, "O85": -1.48, "Cl107": -0.73, "H110": 0.69}, "gap_eV": {"r²SCAN+rVV10": 6.22, "HSE06-D3(BJ)": 7.12}, "band_edges_from_the_vacuum_eV": {"r²SCAN+rVV10": {"highest_filled": -7.98, "lowest_empty": -1.76}, "HSE06-D3(BJ)": {"highest_filled": -8.64, "lowest_empty": -1.52}}, "dipole_e_Å": -0.54}, {"state": "the leaving gas", "is": "a molecule of H₂O", "lengths_Å": {"O109–H108": 0.96}, "stiff_vibrations_per_cm": [1636, 3787, 3890], "bonded_neighbours_Å": {"H108": "O109 0.96", "O109": "H111 0.96, H108 0.96"}, "bader_charges_e": {"H108": 0.62, "O109": -1.25}, "homo_lumo_gap_eV": {"r²SCAN+rVV10": 7.19, "HSE06-D3(BJ)": 7.96}}]}, "structures": {"about": "Positions in Å of the reacting groups and the atoms that hold them, with the vacuum along +z. The minima and saddles are r²SCAN+rVV10's. The slab is periodic in its plane, so two bonded atoms may be printed a cell apart.", "the path's start": "Si61 7.44 14.06 11.81; O78 3.92 13.43 12.39; Si81 5.02 13.25 13.56; O85 6.51 13.36 12.92; Cl101 4.79 14.73 14.90; Cl105 4.86 11.49 14.53; Cl107 7.15 12.89 17.41; H108 7.60 12.27 16.33; O109 8.35 11.71 14.85; H110 7.76 11.97 14.13; H111 9.07 12.36 14.82", "the saddle": "Si61 7.48 13.95 11.80; O78 4.36 13.29 12.19; Si81 5.13 13.02 13.67; O85 6.70 13.04 12.89; Cl101 5.38 14.77 14.73; Cl105 3.31 12.41 14.58; Cl107 5.99 11.40 15.04; H108 7.71 11.58 14.87; O109 8.57 11.88 14.30; H110 8.02 12.33 13.58; H111 9.08 12.59 14.75", "the path's end": "Si61 7.70 13.93 11.71; O78 3.99 13.19 12.56; Si81 4.35 13.05 14.14; O85 6.97 12.90 12.70; Cl101 5.46 14.62 14.76; Cl105 2.70 13.06 15.31; Cl107 5.23 11.30 14.65; H108 8.14 11.07 15.11; O109 8.50 11.76 14.54; H110 7.50 12.47 13.43; H111 9.08 12.30 15.09"}, "run_times": ["search for the lowest product with the learned potential PET-MAD and D3(BJ), 3 runs (106 to 111 atoms): 230 to 338 s each on 16 vCPUs (AMD EPYC, Intel Xeon).", "relaxations with the learned potential PET-MAD and D3(BJ) (106 atoms): 408 s on 8 vCPUs (AMD EPYC).", "search for the step's paths with the learned potential PET-MAD and D3(BJ) (111 atoms): 4,302 s on 16 vCPUs (AMD EPYC).", "starts for a second search with the learned potential PET-MAD and D3(BJ) (111 atoms): 363 s on 8 vCPUs (AMD EPYC).", "searches for saddles and their ends with a learned potential, and not DFT (111 atoms): 83 s on one shared H100.", "single points on a second search's paths with the learned potential PET-MAD and D3(BJ) (111 atoms): 81 s on 4 vCPUs (Intel Xeon).", "first guesses at the step's saddles with the learned potential PET-MAD and D3(BJ) (108 atoms): 486 s on 16 vCPUs (AMD EPYC).", "relaxations with a learned potential, and not DFT (108 atoms): 71 s on one shared H100.", "checks of the proposed structures with the learned potential PET-MAD and D3(BJ) (108 atoms): 18 s on 8 vCPUs (AMD EPYC).", "search for adsorbed complexes with the learned potential PET-MAD and D3(BJ), 2 runs (111 atoms): 552 to 569 s each on 16 vCPUs (AMD EPYC).", "single points of a molecule or a capped cluster in HSE06-D3(BJ), ωB97M-V, r²SCAN+rVV10, in a triple-zeta basis, in PySCF, 8 runs (2 to 15 atoms): 6 to 164 s each on 8 vCPUs (AMD EPYC, Intel Xeon).", "CCSD(T) of a molecule or a capped cluster in a triple-zeta basis, with MP2 in a quadruple-zeta one, in PySCF, 4 runs (2 to 10 atoms): 6 to 105 s each on 8 vCPUs (AMD EPYC).", "CCSD(T) of a molecule or a capped cluster in a triple-zeta basis, with MP2 in a quadruple-zeta one, in PySCF, 4 runs (12 to 15 atoms): 170 to 790 s each on 16 vCPUs (AMD EPYC, Intel Xeon)."]}